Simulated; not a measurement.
{"formula": "LiBaMnS3", "space_group": "P2_1/m", "property": "effective masses", "method": {"name": "r²SCAN without spin–orbit coupling or phonons, as the bare bands' conductivity masses, averaged over each edge's carriers at 300 K", "program": "The DFT code and BoltzTraP2 26.3.1", "known_error": "We have no test on magnets, whose masses depend strongly on the functional."}, "notes": ["A carrier's mass is the harmonic mean over directions.", "The distance to the next band is the least at one k-point, among the states within 0.1 eV of the edge.", "The moments are held in their order, which a real crystal may have lost at 300 K. Another order, even of nearly the same energy, can halve or double a heavy mass.", "The remaining notes are on the crystal's structure and ground state.", "r²SCAN can choose the wrong magnetic order, or give one to a crystal that really has none."], "caution": "Some of these results are doubtful; see the notes after them.", "values": {"electron_mass_mₑ": 1.1, "electron_masses_by_direction_mₑ": {"along b": 0.39, "at 2° from c": 5.2, "at 2° from the normal to the bc plane": 17}, "electron_density_of_states_mass_mₑ": 4.1, "effective_density_of_conduction_states_at_300_K_per_cm3": 2.1e+20, "distance_to_the_next_conduction_band_of_its_spin_eV": 0.0, "hole_mass_mₑ": 2.2, "hole_masses_by_direction_mₑ": {"along b": 1.5, "at 4° from c": 1.9, "at 4° from the normal to the bc plane": 7.2}, "hole_density_of_states_mass_mₑ": 3.4, "effective_density_of_valence_states_at_300_K_per_cm3": 1.6e+20, "distance_to_the_next_valence_band_of_its_spin_eV": 0.0}, "structure": {"cell": {"a": 6.532, "b": 6.497, "c": 6.899, "beta": 117.03}, "sites": [["Li", "2e", 0.0373, 0.25, 0.1401], ["Ba", "2e", 0.7169, 0.25, 0.5004], ["Mn", "2e", 0.4379, 0.25, 0.9073], ["S", "2e", 0.2111, 0.25, 0.5214], ["S", "4f", 0.2908, 0.0002, 0.0556]], "relaxed_in": "r²SCAN", "starting_structure": "a calculated one from the Alexandria database"}, "ground_state": {"method": "r²SCAN", "program": "dft", "energy_above_hull_meV_per_atom": 29, "magnetic_order": "antiferromagnetic"}, "notes_on_the_results": {"notes": ["HSE06 puts a band edge in another valley, so the masses may differ from these.", "The gap of these bands, 0.60 eV, is well under HSE06's, 1.19, but HSE06 can overstate the gaps of such compounds, so either may be the nearer.", "The magnetic cell is twice as large as the crystal's primitive cell. That folds the bands, so the next band can be the same one, brought from another wavevector.", "The remaining notes are on the crystal's structure and ground state.", "The crystal's relaxation began in space group Cmcm with 12 atoms in the primitive cell, and didn't keep that symmetry.", "Without a U, the gap in r²SCAN of a compound with moments on an open d shell can be several times too narrow."]}, "run_times": {"this_property": ["r²SCAN single point with band energies, 7 runs (24 atoms, 90 k-points, spin-polarised): from 17 s (bands at 2 k-points) to 2.5 min (bands at 255 k-points) on 16 vCPUs, summing to 8.2 min.", "BoltzTraP2, band interpolation and Boltzmann transport (24 atoms, 12 bands, 741 irreducible k-points): 15 s on 4 vCPUs (AMD EPYC).", "Together these used 2.2 vCPU-hours."]}}